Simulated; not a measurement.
{"formula": "Y2AgIn2", "space_group": "C2/m", "property": "orbital make-up of the electronic states", "method": {"name": "r²SCAN, with Löwdin's projections of the states", "program": "our DFT code", "known_error": "In our tests on 61 crystals, our DFT code and VASP agreed within 0.05 eV on a centre and 1 point on a share nine times in ten, but another choice of orbitals often changes a share by 10 to 60% of itself, and typically moves a centre by 0.1 eV, or by 0.3 for an early metal's d and 0.7 for a metal's p."}, "notes": ["Our DFT code projects the states on free atoms' orbitals, made orthogonal by Löwdin's method, and our own script averages over energy, so counts and shares are approximate.", "A shell's centre is the mean energy of the middle 80% of its filled states, over all its element's atoms, and its marks are the means around their 10% and 90% points. Its count includes its share of the bonds, so a formally empty shell has one too.", "Energies are from the Fermi level, and states are counted down to −12 eV, or −17 for Y 4d, In 5s and In 5p. A shell may have gaps between its marks, so its centre is a mean and needn't be a level. Weight in a distant band can pull a mark far out, and the centre too.", "Densities of states are of both spins, and are converged to about 5%, except beside narrow peaks and in dips. Those at the Fermi level are averaged over about 0.1 eV, so beside a steep edge they take in its tail.", "The rest of the states lies in shells that aren't named, such as most elements' outer s, or in no orbital, as between the atoms. Most metals' empty p shells aren't projected on, so their neighbours' counts and shares take in part of that weight.", "The d shell of Y is wide enough to take in part of the neighbours' states, so its weight in the filled states and at the Fermi level can be too high.", "These states are calculated without spin–orbit coupling, which would split In 5p."], "structure": {"cell": {"a": 11.152, "b": 4.663, "c": 10.969, "beta": 116.33}, "sites": [["Y", "4i", 0.0162, 0, 0.3336], ["Y", "4i", 0.1771, 0, 0.1033], ["Ag", "4i", 0.2797, 0, 0.6609], ["In", "4i", 0.3564, 0, 0.431], ["In", "4i", 0.4669, 0, 0.1158]], "relaxed_in": "r²SCAN", "starting_structure": "a calculated one from the Alexandria database"}, "values": {"filled_shells": {"Y 4d": {"electrons_per_atom": 1.9, "centre_eV": -1.75, "lower_mark_eV": -5.5, "upper_mark_eV": -0.3}, "Ag 4d": {"electrons_per_atom": 9.7, "centre_eV": -5.16, "lower_mark_eV": -5.7, "upper_mark_eV": -4.5}, "In 5s": {"electrons_per_atom": 1.2, "centre_eV": -5.8, "lower_mark_eV": -7.5, "upper_mark_eV": -2.4}, "In 5p": {"electrons_per_atom": 2.6, "centre_eV": -1.98, "lower_mark_eV": -5.4, "upper_mark_eV": -0.5}}, "states_at_the_fermi_level_per_eV_per_atom": 0.53, "mean_states_per_eV_per_atom_in_ranges_from_the_fermi_level": {"−1.5 to 0 eV": 0.7, "−0.3 to 0 eV": 0.5, "0 to 0.3 eV": 0.6, "0 to 1.5 eV": 0.58}, "shares_at_the_fermi_level_percent": {"Y 4d": 63, "In 5p": 27, "Ag 4d": 2, "In 5s": 1, "the rest": 7}, "states_at_the_fermi_level_per_eV_per_atom_of_its_element": {"Y 4d": 0.82, "Ag 4d": 0.061, "In 5s": 0.015, "In 5p": 0.36}}, "ground_state": {"method": "r²SCAN", "program": "our DFT code", "energy_above_hull_meV_per_atom": 22, "magnetic_order": "none"}, "notes_on_the_results": {"notes": ["Within 1.5 eV of the Fermi level the density of states, per eV and atom and averaged over about 0.1 eV, is highest (0.94) at −0.65 eV. It stays above half of that from −1.68 to +1.28 eV, which reaches beyond those 1.5 eV. Within 1.5 eV of the Fermi level it is lowest (0.42) at the upper end of that range."]}, "run_times": {"this_property": ["Our DFT code, r²SCAN single point with density of states (10 atoms, 9×9×9 k-mesh, 16×16×16 k-mesh for the density of states): 2.5 min on 16 vCPUs (Intel Xeon)."]}}